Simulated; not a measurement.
{"formula": "Sc3RuGa2AlGe2", "space_group": "Amm2", "property": "plasma frequency and Fermi velocity", "method": {"name": "r²SCAN", "program": "The DFT code and BoltzTraP2 26.3.1", "known_error": "In our tests on 28 metals, its plasma frequencies missed the measured ones by 13% in the median and were mostly too high, most of all in the magnets Fe and FeSn, at 1.7 and 2.6 times the measured."}, "notes": ["BoltzTraP2 interpolated the bands from 225 irreducible k-points. The sums over the Fermi surface are at 300 K, without spin–orbit coupling. The plasma frequency is Drude's, unscreened. All electrons are taken to have one mean free path λ, which isn't calculated. Correlations that make electrons heavier are left out."], "structure": {"cell": {"a": 4.079, "b": 11.568, "c": 6.619}, "sites": [["Sc", "2a", 0, 0, 0], ["Sc", "4d", 0, 0.2091, 0.3749], ["Ru", "2a", 0, 0, 0.5801], ["Ga", "4e", 0.5, 0.12, 0.6986], ["Al", "2b", 0.5, 0, 0.3518], ["Ge", "4e", 0.5, 0.1648, 0.0842]], "relaxed_in": "r²SCAN", "starting_structure": "a calculated one from the Open Quantum Materials Database"}, "values": {"plasma_frequency_eV": 2.1, "rms_fermi_velocity_1e5_m_per_s": 3.53, "resistivity_times_mean_free_path_1e-16_ohm_m2": 40.4, "lowest_plasma_frequency_eV": 1.77, "highest_plasma_frequency_eV": 2.55, "resistivity_times_mean_free_path_along_best_axis_1e-16_ohm_m2": 27.8, "resistivity_times_mean_free_path_along_worst_axis_1e-16_ohm_m2": 57.4}, "ground_state": {"method": "r²SCAN", "program": "dft", "energy_above_hull_meV_per_atom": 5, "magnetic_order": "none"}, "notes_on_the_results": {"notes": ["The plasma frequency is 2.55 eV along a, 1.89 along c and 1.77 along b, with a root mean square of 2.10. On their own k-mesh, these sums have 0.23 states per eV and atom at the Fermi level.", "The resistivity times λ is 27.8 × 10⁻¹⁶ Ω m² along a, 48.1 along c and 57.4 along b, with a harmonic mean of 40.4."]}, "run_times": {"this_property": ["r²SCAN single point with band energies (9 atoms, 288 k-points, bands at 92 k-points): 21 s on 4 vCPUs (AMD EPYC).", "r²SCAN single point with band energies, 2 runs (9 atoms, 288 k-points): 15 s (bands at 225 k-points) and 24 s (bands at 320 k-points) on 16 vCPUs (AMD EPYC).", "BoltzTraP2, band interpolation and Boltzmann transport, 2 runs (9 atoms, 5 bands): 3 s (92 irreducible k-points) and 3 s (225 irreducible k-points) on 4 vCPUs (AMD EPYC).", "Together these used 12 vCPU-minutes."]}}